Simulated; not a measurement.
{"material": "amorphous Ti₀.₈La₀.₂O₁.₉ on monolayer MoS₂", "family": "amorphous insulators on monolayer channels", "design": {"channel": "MoS2", "host": "Ti", "guest": "La", "share": 0.2, "nitrogen": 0}, "what": "one periodic stack of amorphous Ti₀.₈La₀.₂O₁.₉ and monolayer MoS₂, with two interfaces", "formula": "La8Mo12Ti32H8O80S24", "method": "A stack is periodic, with one perfect trigonal prismatic sheet of 12 formula units between the two faces of a film of the insulator. The film was melted and quenched alone by the learned potential PET-MAD, with every mass set to 25 u, and four hydrogens on each face, which extra anions balance (two H₂O in an oxide). Restraints kept it within 21 Å, the anions apart, and each hydrogen on an anion near its face. That potential, with D3's dispersion, laid the sheet on the film and set the stack's height. Then r²SCAN+rVV10 relaxed its atoms for up to about eight steps at Γ, and r²SCAN at one other k-point lined up the sheet and the film's middle by the potentials at their atoms. The insulator's edges are medians over 6 cells of the glass alone, which PET-MAD quenched and r²SCAN relaxed. They are from PBE0 with 1/ε∞ of exact exchange, in one snapshot of PET-MAD's zero-point and 300 K vibrations. The sheet is cut from the 2H crystal, as r²SCAN+rVV10 relaxes that. Its edges are the free sheet's in HSE06, each moved as spin–orbit coupling moves r²SCAN's. The code is our DFT code, but for the crystal, the spin–orbit shifts and the glass's ε∞, which are VASP's.", "check_against_measurements": {"summary": "This method failed its check, against 20 barriers for holes by photoemission on MoS₂ and WS₂ of one or more layers. A change of insulator was 1.31 eV off (root mean square), where 0.5 was allowed and predicting no change gives 1.28. The values were 1.0 eV off, and the worst, one each of TiO₂ and ZnO, 2.5 eV. Three changes of channel on silica were 0.95 eV off, against 0.57. Six conduction edges by internal photoemission were from 0.4 eV too low to 1.4 eV too high. These figures are from before hydrogen was tethered to the anions in the melt. The channel's gap, which the barrier for electrons subtracts, is unchecked, as are the density, the permittivity and the bonds.", "properties": {}}, "caveats": ["The barriers rest on the dipoles of the film's faces, which the potential and the assumed amount of hydrogen set, and the standard errors leave that out. The potential feels no long-range field, and nothing keeps a film unpolarised. So a stack's barriers are for the film's middle, between faces whose own can differ by 2 eV. An insulator that is grown on a sheet may meet it quite differently, and its screening of the sheet's gap isn't included.", "A stack has a gap if r²SCAN gives it over 0.3 eV at its one k-point. The others are averaged in, and the mean is unsound if they are the majority.", "By our own rule, a cell is partly crystallised if its cations' strongest Bragg peak is over half a perfect crystal's. Glassy ones have 0.15 to 0.4 of it, and some lie between.", "The hybrid's gaps of these glasses can miss those of real films by about 2 eV either way. Silica's is 9.9 eV against a measured 8.9 (Afanas'ev and Stesmans, 2000).", "The quick quench leaves defects in some films, such as molecules of water, or silicon with under four anions."], "against_photoemission": "This very pair wasn't compared. In the check's TiO₂ on monolayer MoS₂, the barrier for holes is within 0.1 eV of one group's measured value. In the check's TiO₂ on multilayer MoS₂, the barrier for holes is 2.49 eV above one group's measured value. Those two groups' measurements conflict by about 2.5 eV, once the calculated change with thickness is allowed for. This design may miss by another amount.", "this_stack": {"electron_barrier_ev": 0.581, "hole_barrier_ev": 2.162, "r2scan_gap_at_one_k_point_ev": 1.843}, "mean_of_all_stacks": {"electron_barrier_ev": 1.113, "hole_barrier_ev": 1.63, "percent_with_a_gap": 100.0}, "partly_crystallised": false, "strongest_bragg_peak_of_the_cations": 0.285, "closest_pair_across_without_hydrogen": {"atoms": "S–O", "angstrom": 2.93}, "hydrogens_on_no_anion": 0, "oxygens_with_two_or_more_hydrogens": 1, "quench_ps": 14.1, "structure_from_learned_potential": {"lattice_angstrom": [[11.0, 0.0, 0.0], [-5.5, 9.526, 0.0], [0.0, 0.0, 24.272]], "sites_fractional": [["Mo", 0.1676, 0.6688, 0.0664], ["S", 0.8376, 0.3378, 0.0016], ["S", 0.8342, 0.3363, 0.1296], ["Mo", 0.3357, 0.0032, 0.0655], ["S", 0.002, 0.6694, 0.0021], ["S", 0.0014, 0.6692, 0.1306], ["Mo", 0.1685, 0.1695, 0.0667], ["S", 0.8352, 0.835, 0.0021], ["S", 0.8359, 0.8368, 0.1303], ["Mo", 0.3359, 0.5037, 0.0676], ["S", 0.003, 0.1702, 0.0025], ["S", 0.0009, 0.1685, 0.1307], ["Mo", 0.5034, 0.8359, 0.0655], ["S", 0.169, 0.5028, 0.0035], ["S", 0.1682, 0.5037, 0.1316], ["Mo", 0.5033, 0.337, 0.0664], ["S", 0.1684, 0.0036, 0.002], ["S", 0.1694, 0.0028, 0.13], ["Mo", 0.6693, 0.6693, 0.0666], ["S", 0.3353, 0.3381, 0.0037], ["S", 0.336, 0.3358, 0.1309], ["Mo", 0.8362, 0.0023, 0.0657], ["S", 0.502, 0.6678, 0.0026], ["S", 0.5036, 0.6715, 0.1308], ["Mo", 0.6705, 0.1695, 0.0648], ["S", 0.335, 0.8353, 0.0018], ["S", 0.3361, 0.8364, 0.1287], ["Mo", 0.8357, 0.5032, 0.066], ["S", 0.5024, 0.1706, 0.0014], ["S", 0.505, 0.1693, 0.1287], ["Mo", 0.0018, 0.8357, 0.0662], ["S", 0.6692, 0.5035, 0.0023], ["S", 0.6698, 0.5029, 0.1306], ["Mo", 0.0018, 0.3361, 0.0668], ["S", 0.6702, 0.0019, 0.001], ["S", 0.6704, 0.0031, 0.1287], ["O", 0.2566, 0.5309, 0.3463], ["O", 0.6512, 0.6378, 0.6318], ["O", 0.2158, 0.4919, 0.8804], ["Ti", 0.0582, 0.4136, 0.5464], ["Ti", 0.5978, 0.5962, 0.8067], ["Ti", 0.2676, 0.078, 0.3995], ["Ti", 0.4416, 0.8682, 0.3857], ["O", 0.1897, 0.844, 0.2383], ["O", 0.677, 0.9675, 0.7041], ["Ti", 0.8429, 0.5005, 0.8074], ["O", 0.386, 0.4717, 0.777], ["O", 0.9655, 0.4541, 0.2565], ["O", 0.9283, 0.276, 0.4947], ["Ti", 0.8726, 0.288, 0.2858], ["O", 0.8963, 0.0257, 0.6374], ["Ti", 0.5256, 0.1121, 0.4568], ["O", 0.1694, 0.1361, 0.6524], ["O", 0.1781, 0.5188, 0.6066], ["O", 0.477, 0.2295, 0.4157], ["O", 0.1913, 0.3171, 0.5503], ["La", 0.509, 0.5691, 0.3588], ["O", 0.4999, 0.9758, 0.2303], ["Ti", 0.6704, 0.1545, 0.7637], ["Ti", 0.866, 0.2418, 0.426], ["O", 0.2379, 0.629, 0.7733], ["O", 0.6902, 0.513, 0.4051], ["O", 0.3211, 0.3849, 0.2827], ["Ti", 0.3708, 0.2483, 0.2938], ["O", 0.9747, 0.3916, 0.795], ["O", 0.3557, 0.9704, 0.4246], ["Ti", 0.7676, 0.6219, 0.6903], ["O", 0.3726, 0.1556, 0.2335], ["O", 0.6512, 0.7791, 0.7954], ["Ti", 0.1678, 0.331, 0.3336], ["O", 0.7109, 0.2837, 0.4514], ["O", 0.9562, 0.5003, 0.5554], ["Ti", 0.6505, 0.348, 0.3812], ["O", 0.4932, 0.5423, 0.8695], ["O", 0.704, 0.3079, 0.8018], ["Ti", 0.0002, 0.23, 0.7719], ["La", 0.3417, 0.8815, 0.7342], ["Ti", 0.0628, 0.9778, 0.4892], ["O", 0.9815, 0.0583, 0.7406], ["O", 0.7769, 0.7803, 0.3765], ["La", 0.6892, 0.3676, 0.5584], ["Ti", 0.9675, 0.6883, 0.5789], ["Ti", 0.7784, 0.1058, 0.6457], ["O", 0.9573, 0.2677, 0.6089], ["O", 0.7424, 0.5771, 0.8332], ["O", 0.3541, 0.6894, 0.6807], ["O", 0.3298, 0.2614, 0.8817], ["O", 0.3739, 0.4848, 0.4474], ["La", 0.1181, 0.6571, 0.2974], ["O", 0.1249, 0.3724, 0.7153], ["Ti", 0.518, 0.9987, 0.5847], ["Ti", 0.4881, 0.4865, 0.6091], ["O", 0.1925, 0.5387, 0.4957], ["Ti", 0.0256, 0.952, 0.6848], ["O", 0.369, 0.4464, 0.6667], ["O", 0.5292, 0.9828, 0.8027], ["O", 0.9475, 0.9608, 0.2782], ["O", 0.5309, 0.3509, 0.6316], ["O", 0.6031, 0.0115, 0.4276], ["Ti", 0.3454, 0.9811, 0.2616], ["Ti", 0.4134, 0.6764, 0.5013], ["O", 0.8122, 0.6267, 0.5321], ["O", 0.1361, 0.2643, 0.8168], ["O", 0.0061, 0.6037, 0.8508], ["O", 0.8695, 0.8802, 0.4709], ["Ti", 0.2851, 0.7098, 0.6126], ["O", 0.3876, 0.8036, 0.5455], ["O", 0.4815, 0.3887, 0.5346], ["O", 0.0649, 0.6012, 0.4], ["La", 0.9145, 0.6878, 0.4334], ["O", 0.6537, 0.9506, 0.5915], ["O", 0.2399, 0.2248, 0.3622], ["Ti", 0.1184, 0.5369, 0.8307], ["La", 0.982, 0.4668, 0.6748], ["O", 0.1507, 0.9233, 0.7157], ["O", 0.8524, 0.076, 0.407], ["O", 0.2383, 0.1535, 0.4718], ["O", 0.5762, 0.8148, 0.3659], ["La", 0.4103, 0.2674, 0.7119], ["Ti", 0.849, 0.7907, 0.3077], ["O", 0.3926, 0.9229, 0.6378], ["O", 0.7949, 0.3054, 0.3542], ["O", 0.1258, 0.7126, 0.6264], ["O", 0.5189, 0.1287, 0.724], ["O", 0.0557, 0.3431, 0.3985], ["O", 0.6656, 0.1735, 0.6134], ["O", 0.6705, 0.6659, 0.2756], ["O", 0.0102, 0.2342, 0.294], ["Ti", 0.1768, 0.5364, 0.418], ["Ti", 0.2993, 0.5214, 0.7206], ["Ti", 0.7247, 0.893, 0.4208], ["O", 0.5499, 0.36, 0.3195], ["La", 0.7644, 0.8276, 0.5654], ["Ti", 0.7769, 0.9313, 0.7532], ["O", 0.8112, 0.0928, 0.7964], ["O", 0.6193, 0.5158, 0.7347], ["O", 0.0937, 0.936, 0.4121], ["Ti", 0.0669, 0.173, 0.6035], ["O", 0.8388, 0.8043, 0.7178], ["O", 0.3499, 0.7156, 0.4282], ["O", 0.8223, 0.2332, 0.7067], ["O", 0.8893, 0.5725, 0.7382], ["O", 0.6015, 0.7868, 0.479], ["O", 0.7435, 0.1747, 0.2399], ["O", 0.0696, 0.8294, 0.5177], ["O", 0.498, 0.1096, 0.5291], ["O", 0.9445, 0.7069, 0.3239], ["O", 0.3198, 0.0663, 0.3276], ["O", 0.0145, 0.0476, 0.5476], ["O", 0.8299, 0.5396, 0.6349], ["Ti", 0.3112, 0.4103, 0.8524], ["O", 0.4475, 0.6001, 0.5595], ["O", 0.9504, 0.8167, 0.6223], ["Ti", 0.3247, 0.3422, 0.4978], ["O", 0.3559, 0.8513, 0.321], ["O", 0.289, 0.0972, 0.7978], ["H", 0.6561, 0.6171, 0.2411], ["H", 0.9638, 0.0567, 0.279], ["H", 0.6449, 0.0942, 0.2347], ["H", 0.5055, 0.8931, 0.2374], ["H", 0.5633, 0.9337, 0.8251], ["H", 0.1887, 0.0519, 0.7917], ["H", 0.3054, 0.1491, 0.8334], ["H", 0.4153, 0.2926, 0.9023]]}, "structure_after_r2scan": {"lattice_angstrom": [[11.0, 0.0, 0.0], [-5.5, 9.526, 0.0], [0.0, 0.0, 24.272]], "sites_fractional": [["Mo", 0.1643, 0.7172, 0.0549], ["S", 0.8338, 0.3849, 0.9897], ["S", 0.8305, 0.3824, 0.1188], ["Mo", 0.3321, 0.051, 0.0537], ["S", 0.9983, 0.7168, 0.9901], ["S", 0.9974, 0.7166, 0.1192], ["Mo", 0.1649, 0.2167, 0.0547], ["S", 0.832, 0.8827, 0.9897], ["S", 0.8318, 0.8841, 0.1187], ["Mo", 0.3316, 0.5511, 0.0553], ["S", 0.9997, 0.2181, 0.99], ["S", 0.9977, 0.2157, 0.119], ["Mo", 0.4987, 0.8836, 0.0533], ["S", 0.1644, 0.5513, 0.9917], ["S", 0.1645, 0.5507, 0.12], ["Mo", 0.4989, 0.3838, 0.0543], ["S", 0.1642, 0.0501, 0.9901], ["S", 0.1659, 0.05, 0.1188], ["Mo", 0.6651, 0.717, 0.0544], ["S", 0.3309, 0.3852, 0.9912], ["S", 0.3322, 0.3833, 0.1191], ["Mo", 0.8325, 0.0502, 0.0537], ["S", 0.4976, 0.7154, 0.9898], ["S", 0.4993, 0.7187, 0.1189], ["Mo", 0.666, 0.2172, 0.0533], ["S", 0.3303, 0.8827, 0.9894], ["S", 0.3326, 0.8845, 0.1175], ["Mo", 0.832, 0.5501, 0.0545], ["S", 0.4993, 0.2177, 0.9892], ["S", 0.5001, 0.2167, 0.1179], ["Mo", 0.9984, 0.8833, 0.0546], ["S", 0.6658, 0.5507, 0.9901], ["S", 0.6651, 0.5502, 0.1189], ["Mo", 0.9984, 0.3835, 0.0551], ["S", 0.666, 0.05, 0.9889], ["S", 0.666, 0.0504, 0.117], ["O", 0.2568, 0.5235, 0.351], ["O", 0.6519, 0.6231, 0.636], ["O", 0.2174, 0.4735, 0.8826], ["Ti", 0.0594, 0.3989, 0.551], ["Ti", 0.5978, 0.5794, 0.8109], ["Ti", 0.2705, 0.0703, 0.4026], ["Ti", 0.444, 0.8578, 0.3886], ["O", 0.1937, 0.8354, 0.2405], ["O", 0.6779, 0.9502, 0.7073], ["Ti", 0.8427, 0.4856, 0.8126], ["O", 0.3848, 0.4554, 0.7816], ["O", 0.9702, 0.4468, 0.2617], ["O", 0.9286, 0.2609, 0.4988], ["Ti", 0.8747, 0.2779, 0.2882], ["O", 0.8987, 0.0104, 0.6417], ["Ti", 0.5287, 0.1005, 0.4597], ["O", 0.1695, 0.1204, 0.6589], ["O", 0.1798, 0.504, 0.6109], ["O", 0.4794, 0.2197, 0.4193], ["O", 0.1929, 0.303, 0.5549], ["La", 0.5114, 0.5567, 0.3603], ["O", 0.5017, 0.9774, 0.2273], ["Ti", 0.6728, 0.142, 0.7686], ["Ti", 0.8671, 0.2297, 0.4297], ["O", 0.2322, 0.6121, 0.7754], ["O", 0.6896, 0.5017, 0.4071], ["O", 0.3259, 0.3814, 0.2883], ["Ti", 0.3692, 0.2373, 0.2961], ["O", 0.9746, 0.3738, 0.7981], ["O", 0.3602, 0.9622, 0.426], ["Ti", 0.7665, 0.6036, 0.695], ["O", 0.3701, 0.1473, 0.2354], ["O", 0.6476, 0.7616, 0.7998], ["Ti", 0.1693, 0.3235, 0.3376], ["O", 0.7132, 0.2728, 0.4543], ["O", 0.9559, 0.4841, 0.561], ["Ti", 0.6513, 0.336, 0.3836], ["O", 0.4935, 0.5174, 0.8735], ["O", 0.7037, 0.2939, 0.8073], ["Ti", 0.0003, 0.2121, 0.7747], ["La", 0.3443, 0.8686, 0.7382], ["Ti", 0.0662, 0.9654, 0.4931], ["O", 0.978, 0.038, 0.7454], ["O", 0.7799, 0.7718, 0.3801], ["La", 0.6897, 0.3541, 0.5623], ["Ti", 0.9704, 0.6742, 0.5819], ["Ti", 0.7802, 0.0908, 0.6493], ["O", 0.9583, 0.2514, 0.613], ["O", 0.7473, 0.5686, 0.8373], ["O", 0.3563, 0.6755, 0.6847], ["O", 0.3284, 0.2317, 0.8798], ["O", 0.3792, 0.4771, 0.4525], ["La", 0.1208, 0.651, 0.3018], ["O", 0.1258, 0.3554, 0.7189], ["Ti", 0.5206, 0.9863, 0.5884], ["Ti", 0.4887, 0.473, 0.6133], ["O", 0.1919, 0.5225, 0.4997], ["Ti", 0.0225, 0.9324, 0.6885], ["O", 0.3698, 0.4326, 0.671], ["O", 0.5304, 0.9702, 0.8071], ["O", 0.9555, 0.9559, 0.2832], ["O", 0.5326, 0.3376, 0.6362], ["O", 0.6066, 0.9987, 0.4321], ["Ti", 0.3484, 0.9738, 0.2632], ["Ti", 0.4173, 0.6622, 0.5039], ["O", 0.8132, 0.6126, 0.5356], ["O", 0.1371, 0.2462, 0.8191], ["O", 0.0062, 0.5853, 0.8552], ["O", 0.8725, 0.8719, 0.475], ["Ti", 0.2877, 0.6959, 0.6164], ["O", 0.3894, 0.7877, 0.5497], ["O", 0.4817, 0.3728, 0.5388], ["O", 0.0636, 0.5917, 0.4043], ["La", 0.9127, 0.6789, 0.4361], ["O", 0.6578, 0.9395, 0.5947], ["O", 0.2409, 0.2165, 0.3664], ["Ti", 0.1176, 0.5178, 0.8339], ["La", 0.9825, 0.4529, 0.6793], ["O", 0.1442, 0.8971, 0.7186], ["O", 0.8556, 0.0654, 0.4094], ["O", 0.2412, 0.1428, 0.4755], ["O", 0.5771, 0.8022, 0.3702], ["La", 0.4108, 0.2527, 0.7157], ["Ti", 0.8523, 0.7846, 0.3113], ["O", 0.3943, 0.9089, 0.6415], ["O", 0.7935, 0.2906, 0.3566], ["O", 0.1271, 0.6976, 0.6292], ["O", 0.5233, 0.1158, 0.7274], ["O", 0.0565, 0.3344, 0.4027], ["O", 0.6668, 0.1598, 0.618], ["O", 0.6739, 0.6566, 0.2793], ["O", 0.0118, 0.2241, 0.2979], ["Ti", 0.1763, 0.5278, 0.4222], ["Ti", 0.2995, 0.5068, 0.7251], ["Ti", 0.7265, 0.8838, 0.4245], ["O", 0.5485, 0.3457, 0.3227], ["La", 0.7661, 0.8124, 0.5687], ["Ti", 0.7746, 0.9143, 0.7578], ["O", 0.81, 0.0775, 0.8001], ["O", 0.617, 0.4969, 0.7397], ["O", 0.0972, 0.9258, 0.4161], ["Ti", 0.0695, 0.1584, 0.6087], ["O", 0.8365, 0.7864, 0.721], ["O", 0.3504, 0.706, 0.4325], ["O", 0.8239, 0.2169, 0.711], ["O", 0.8876, 0.5553, 0.7428], ["O", 0.6037, 0.7751, 0.4833], ["O", 0.7499, 0.1679, 0.2401], ["O", 0.0706, 0.8147, 0.5215], ["O", 0.5024, 0.0972, 0.5324], ["O", 0.9471, 0.7002, 0.3284], ["O", 0.3202, 0.0579, 0.3299], ["O", 0.0207, 0.0325, 0.553], ["O", 0.8306, 0.5256, 0.6392], ["Ti", 0.3112, 0.3881, 0.8569], ["O", 0.4494, 0.5843, 0.5627], ["O", 0.9522, 0.8017, 0.6256], ["Ti", 0.3263, 0.3308, 0.502], ["O", 0.3614, 0.8457, 0.3234], ["O", 0.2883, 0.0689, 0.7979], ["H", 0.6565, 0.616, 0.2429], ["H", 0.9668, 0.0503, 0.2847], ["H", 0.6499, 0.0913, 0.2337], ["H", 0.499, 0.893, 0.2145], ["H", 0.5653, 0.925, 0.8313], ["H", 0.1878, 0.0224, 0.7919], ["H", 0.3046, 0.1215, 0.8336], ["H", 0.4076, 0.253, 0.9033]]}, "definitions": "The barrier for holes is the channel's valence edge less the insulator's, and that for electrons is the insulator's conduction edge less the channel's. By our own rule, the glass's valence edge passes over one filled level for every 20 anions, which in oxides usually puts it 0.2 to 0.7 eV under the highest, and with nitrogen can put it further. Its conduction edge passes over up to as many empty levels that are spread over fewer than ten atoms.", "run_times": ["r²SCAN and HSE06 on the channel in our DFT code, 2 runs (3 to 12 atoms): 8 to 30 s each on 16 vCPUs (AMD EPYC, Intel Xeon).", "melt, quench and vibrations of the glass with PET-MAD, 6 runs (116 atoms): 938 to 2,749 s each on 4 vCPUs (AMD EPYC, Intel Xeon).", "r²SCAN relaxation of the glass in our DFT code, 6 runs (116 atoms): 180 to 1,814 s each on 16 vCPUs (AMD EPYC, Intel Xeon).", "levels of the glass in our DFT code, once with HSE06 and twice with dielectric-dependent PBE0, 6 runs (116 atoms): 400 to 1,444 s each on 16 vCPUs (AMD EPYC, Intel Xeon).", "melt and quench of the film with PET-MAD, 16 runs (128 atoms): 2,041 to 2,748 s each on 4 vCPUs (AMD EPYC).", "relaxation of the sheet on the film with PET-MAD and D3, 16 runs (164 atoms): 357 to 690 s each on 4 vCPUs (AMD EPYC).", "r²SCAN+rVV10 relaxation of the stack in our DFT code, 15 runs (164 atoms): 71 to 168 s each on 16 vCPUs (AMD EPYC, Intel Xeon).", "r²SCAN+rVV10 relaxation of the stack in our DFT code, with no result as it stopped with an error, 2 runs: 251 to 254 s each on 16 vCPUs (AMD EPYC)."]}